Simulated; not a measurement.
{"formula": "TaVSi", "space_group": "P-62m", "property": "orbital make-up of the electronic states", "method": {"name": "r²SCAN, with Löwdin's projections of the states", "program": "our DFT code", "known_error": "In our tests on 61 crystals, our DFT code and VASP agreed within 0.05 eV on a centre and 1 point on a share nine times in ten, but another choice of orbitals often changes a share by 10 to 60% of itself, and typically moves a centre by 0.1 eV, or by 0.3 for an early metal's d and 0.7 for a metal's p."}, "notes": ["Our DFT code projects the states on free atoms' orbitals, made orthogonal by Löwdin's method, and our own script averages over energy, so counts and shares are approximate.", "A shell's centre is the mean energy of the middle 80% of its filled states, over all its element's atoms, and its marks are the means around their 10% and 90% points. Its count includes its share of the bonds, so a formally empty shell has one too.", "Energies are from the Fermi level, and states are counted down to −17 eV. A shell may have gaps between its marks, so its centre is a mean and needn't be a level. Weight in a distant band can pull a mark far out, and the centre too.", "Densities of states are of both spins, and are converged to about 5%, except beside narrow peaks and in dips. Those at the Fermi level are averaged over about 0.1 eV, so beside a steep edge they take in its tail.", "The rest of the states lies in shells that aren't named, such as most elements' outer s, or in no orbital, as between the atoms. Most metals' empty p shells aren't projected on, so their neighbours' counts and shares take in part of that weight.", "These states are calculated without spin–orbit coupling, which would split Ta 5d.", "The remaining notes are on the crystal's structure and ground state.", "r²SCAN can give a metal moments that are too large, or that the real one lacks, and can choose the wrong order."], "caution": "The crystal's structure or ground state is in some doubt; see the notes after the results.", "values": {"filled_shells": {"Ta 5d": {"electrons_per_atom": 4.2, "centre_eV": -2.77, "lower_mark_eV": -6.3, "upper_mark_eV": -1.0}, "V 3d": {"electrons_per_atom": 4.0, "centre_eV": -1.95, "lower_mark_eV": -4.6, "upper_mark_eV": -0.5}, "Si 3p": {"electrons_per_atom": 3.0, "centre_eV": -3.95, "lower_mark_eV": -6.0, "upper_mark_eV": -2.1}}, "states_at_the_fermi_level_per_eV_per_atom": 0.24, "mean_states_per_eV_per_atom_in_ranges_from_the_fermi_level": {"−1.5 to 0 eV": 0.58, "−0.3 to 0 eV": 0.28, "0 to 0.3 eV": 0.35, "0 to 1.5 eV": 0.71}, "shares_at_the_fermi_level_percent": {"V 3d": 52, "Ta 5d": 32, "Si 3p": 10, "the rest": 7}, "states_at_the_fermi_level_per_eV_per_atom_of_its_element": {"Ta 5d": 0.24, "V 3d": 0.38, "Si 3p": 0.071}}, "structure": {"cell": {"a": 6.69, "c": 3.406}, "sites": [["Ta", "3f", 0.4074, 0, 0], ["V", "3g", 0.7456, 0, 0.5], ["Si", "1a", 0, 0, 0], ["Si", "2d", "1/3", "2/3", 0.5]], "relaxed_in": "r²SCAN", "starting_structure": "a calculated one from the Alexandria database"}, "ground_state": {"method": "r²SCAN", "program": "our DFT code", "energy_above_hull_meV_per_atom": 58, "magnetic_order": "ferromagnetic"}, "notes_on_the_results": {"notes": ["Within 1.5 eV of the Fermi level the density of states, per eV and atom and averaged over about 0.1 eV, is highest (0.99) at −0.85 eV. It stays above half of that from −1.08 to −0.48 eV. Within 1.5 eV of the Fermi level it is lowest (0.24) at the Fermi level.", "The remaining notes are on the crystal's structure and ground state.", "The crystal lies 58 meV per atom above another structure of this formula, one from Alexandria in space group Pnma."]}, "run_times": {"this_property": ["Our DFT code, r²SCAN single point with density of states (9 atoms, 360 k-points, 2,736-point k-mesh for the density of states, spin-polarised): 42 s on 16 vCPUs (AMD EPYC)."]}}